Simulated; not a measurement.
{"formula": "SrGa12O19", "space_group": "P6_3/mmc", "property": "point defect", "of": {"defect": "Ga vacancy", "site": ["Ga", "2a", 0, 0, 0]}, "method": {"name": "r²SCAN supercell at one k-point, searched from several starting structures in PBEsol, corrected for its size, and set against HSE06's band edges", "program": "VASP 6.6.1, with our DFT code for the band edges and the permittivity, and pydefect 0.10.1 for the correction", "known_error": "This sort of defect wasn't checked systematically, but donors' levels deeper than 0.1 eV were 0.4 eV from measured ones on average, and anion vacancies' 0.6 eV, and localised holes were up to 0.8 eV too deep; formation energies were 0.5 eV off for Schottky and Frenkel pairs, nearly all in halides, and a like calculation of neutral oxygen vacancies was 0.8 eV off."}, "notes": ["The remaining notes are on the crystal's structure and ground state.", "The gap in r²SCAN is typically 20 to 30% too narrow, by our tests."], "caution": "Some of these results are doubtful; see the notes after them.", "values": {"host_band_gap_eV": 3.98, "stable_charges": [1, -1, -2, -3], "further_charges_may_be_stable": true, "transition_levels": [{"charges": "+1/-1", "above_valence_band_eV": 0.41, "below_conduction_band_eV": 3.58}, {"charges": "-1/-2", "above_valence_band_eV": null, "below_conduction_band_eV": null}, {"charges": "-2/-3", "above_valence_band_eV": 1.55, "below_conduction_band_eV": 2.43, "kind": "hole localised at the defect"}], "formation_energy_with_fermi_level_at_valence_band_top_eV": {"+1": 6.03, "-1": 6.84, "-2": 7.45, "-3": 8.99}, "formation_energy_with_fermi_level_in_mid_gap_eV": 3.02, "growth_for_these_energies": {"favours_the_defect": "most", "chemical_potentials_from_elements_at_0_K_eV": {"Ga": -3.58}, "in_equilibrium_with": ["O₂ gas at 1000 K and 1 bar", "solid SrGa₂O₄ from the Materials Project"]}, "opposite_growth": {"chemical_potentials_from_elements_at_0_K_eV": {"Ga": -0.16}, "in_equilibrium_with": ["solid SrGa₂O₄ from the Materials Project", "solid GaO from our own calculations"], "adds_to_formation_energy_eV": 3.42}, "unpaired_electrons": {"+1": 0, "-1": 0, "-2": 1, "-3": 0}, "capture_of_a_carrier": {"charge_before": -2, "captures": "electron", "zero_phonon_line_eV": 2.43, "relaxation_energy_eV": 1.04, "mean_phonon_energy_meV": 59, "huang_rhys_factor": 17.5, "classical_barrier_to_nonradiative_capture_eV": 0.47, "emission_peak_if_radiative_eV": 1.4, "emission_width_at_300_K_eV": 0.65}}, "structure": {"cell": {"a": 5.799, "c": 22.778}, "sites": [["Sr", "2c", "1/3", "2/3", 0.25], ["Ga", "2a", 0, 0, 0], ["Ga", "2b", 0, 0, 0.25], ["Ga", "4f", "1/3", "2/3", 0.5273], ["Ga", "4f", "1/3", "2/3", 0.69], ["Ga", "12k", 0.1681, 0.3362, 0.1095], ["O", "4e", 0, 0, 0.1501], ["O", "4f", "1/3", "2/3", 0.0553], ["O", "6h", 0.8177, 0.6354, 0.25], ["O", "12k", 0.1554, 0.3108, 0.5526], ["O", "12k", 0.4955, 0.991, 0.1502]], "relaxed_in": "r²SCAN", "starting_structure": "a calculated one from the Materials Cloud three-dimensional crystals database, as copied in the data set Massive Atomic Diversity"}, "ground_state": {"method": "r²SCAN", "program": "our DFT code", "energy_above_hull_meV_per_atom": 0, "magnetic_order": "none"}, "notes_on_the_results": {"notes": ["By its imaginary polar vibration the perfect crystal would distort at 0 K, and these numbers are for the undistorted form.", "Charges from +1 to −3 were calculated, in a supercell of 192 atoms whose images lie 10.0 Å apart. There, at one mean-value k-point, away from Γ, VASP relaxed 24 defect structures with PBEsol, and then, with r²SCAN, the best at each charge that the defect held. A relaxation stops, often at its first step in the second functional, once it is predicted to gain under 4 meV more in the first or 8 meV in the second, and that gain is counted. One that runs out of steps may have up to 50 meV left. The size correction (after Kumagai and Oba) uses a static permittivity taken as 14 to 131 by axis. In our DFT code's perturbation theory with r²SCAN a polar vibration is imaginary, at 44i cm⁻¹, so the crystal has no static permittivity of its own, and that vibration is taken as real and very soft. Of three sites it is on the one that is lowest at a charge of −3, by 2.74 and 4.05 eV in PBEsol. Its other charges were started only there, and on another site its levels may differ. Of the five sites that Ga has, only three were calculated.", "Aligned by the mean electrostatic potential, HSE06's valence-band top lies 0.82 eV below r²SCAN's, and its conduction-band bottom 0.31 eV above r²SCAN's, whose gap is 2.86 eV with the supercell's settings. Unless it is said below, a deep level stays put while those edges move, so its depth changes by that edge's shift.", "The level (+1/−1) is where those two charges cross, but the charge 0 may be stable between them, since its hole might trap itself in so polar a crystal, and no distortion that would trap it was calculated. The charge of +1 may not be stable at all, since the state at a charge of 0 may lie lower. The level (−1/−2) isn't settled, since if the localised hole comes out too deep, it comes out too near the valence band. The crossing (−1/−3) doesn't depend on that, and lies 1.08 eV above the valence-band top. At the level (−2/−3) the hole is localised on a single O (one with 3 Ga neighbours). Its energy is taken from the orbital that it empties, in the distorted cell with that orbital filled, since r²SCAN would spread it out, and moves with the valence-band top from r²SCAN to HSE06.", "At a charge of −3, its 6 nearest O (at first 1.97 Å away) move about 0.15 Å outwards. At a charge of −1, its 6 nearest O (at first 1.97 Å away) move by up to 0.2 Å outwards and 0.1 Å inwards, and two O have formed a bond of 1.50 Å. At a charge of +1, one O atom nearby moves 1.7 Å, into the empty site, and then has 2 O at 1.40 to 1.56 Å, while one other O atom moves 1.1 Å towards the site. At a charge of −2 the defect has the localised hole. 72% of its orbital is on one O, with 16% in all on two more O nearby. The first O's 3 bonds to Ga, of 1.80 to 1.95 Å, lengthen by between 0.08 and 0.12 Å.", "At a charge of −2 the defect can capture an electron from the conduction-band bottom, which frees 2.43 eV. The atoms then move, by 2.4 amu^½ Å in mass-weighted distance, and give 1.04 eV to phonons, so the emission peaks at 1.40 eV. Of that relaxation, 0.07 eV is the correction for the cell's size, mostly for the ions' polarisation beyond it. The motion and its forces are only those within the cell. By the forces that set off that motion, the phonons' mean energy is 59 meV, and so the Huang–Rhys factor is 18. That makes the band 0.58 eV wide at half its height in the cold, and 0.65 eV at 300 K. The two states' parabolas cross 0.47 eV up, which is the classical barrier to capture without light. Any error in HSE06's gap passes into these energies. Stiff modes rule the phonons' mean energy, so the Huang–Rhys factor is a lower bound. In our tests in GaN, this method's emission peaks were 0.15 to 0.9 eV too low.", "At a charge of +1 at least one starting structure didn't settle, or rearranged the whole cell, and is left out. At a charge of −1 or above, the vacancy's holes can bond the anions around it in many ways. So further starting structures brought those anions together, or moved one towards the empty site. The most promising new structures, if any, were also relaxed in r²SCAN, and count where it finds them clearly lower. A still lower one isn't ruled out.", "These further numbers aren't settled. With a calculated band mass of 2.1 free-electron masses, a hydrogen-like model would bind the hole at a charge of 0 by roughly 0.031 eV.", "Whether the perfect crystal traps a hole as deeply isn't known.", "These numbers aren't settled, and are only for information. Counted from the valence-band top, the runs put the level (−1/−2) at 0.60 eV.", "O₂ is taken as no richer than at 1000 K and 1 bar, and all else is at 0 K. With the Fermi level less than 0.99 eV below the conduction-band bottom its energy is below zero, so it would form until it had pushed the Fermi level back.", "The level (+1/−1) lies inside r²SCAN's own valence band, and would leave the gap if it moved with that edge to HSE06's. Only the nearest neighbours are listed, so longer bonds may be left out. HSE06 often makes so wide a gap too narrow, by a few tenths of an eV or, in the widest, by over 2 eV, so levels may lie further from one edge or both than is given, and one just inside the true gap may be missed. The edges' error also passes into the formation energies of charged states, and of those with a shallow or localised carrier."]}, "run_times": {"this_property": ["Our DFT code, r²SCAN single point (64 atoms, 16 k-points): 18 s on 4 vCPUs (Intel Xeon 6975P-C).", "Our DFT code, HSE06 single point with band energies (64 atoms, 16 k-points, bands at 1 k-point): 2.9 min on 32 vCPUs (AMD EPYC).", "Our DFT code, r²SCAN single point with band energies (64 atoms, 50 k-points, bands at 4 k-points): 19 s on 16 vCPUs (AMD EPYC).", "Our DFT code, r²SCAN DFPT Γ-point phonons, permittivity and Born charges with their ground state (64 atoms, 50 k-points, further k-points of its own for the field's response): 7.6 min on 16 vCPUs (AMD EPYC).", "pydefect, finite-size charge corrections, 33 runs: 4 to 15 s each on 4 vCPUs, summing to 3.5 min.", "Its runs, timed or not, include those on the perfect crystal, and any on an element, but not those behind its hull of competing phases."]}}